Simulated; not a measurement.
{"formula": "Ge", "space_group": "I4/mmm", "property": "plasma frequency and Fermi velocity", "method": {"name": "r²SCAN", "program": "The DFT code and BoltzTraP2 26.3.1", "known_error": "In our tests on 28 metals, its plasma frequencies missed the measured ones by 13% in the median and were mostly too high, most of all in the magnets Fe and FeSn, at 1.7 and 2.6 times the measured."}, "caution": "Some of these results are doubtful; see the notes after them.", "values": {"plasma_frequency_eV": null, "rms_fermi_velocity_1e5_m_per_s": null, "resistivity_times_mean_free_path_1e-16_ohm_m2": null}, "structure": {"cell": {"a": 6.947, "c": 4.01}, "sites": [["Ge", "8h", 0.1787, 0.1787, 0]], "relaxed_in": "r²SCAN", "starting_structure": "a calculated one from the Alexandria database"}, "ground_state": {"method": "r²SCAN", "program": "dft", "energy_above_hull_meV_per_atom": 102, "magnetic_order": "none"}, "notes_on_the_results": {"notes": ["BoltzTraP2 interpolated the bands from 3534 irreducible k-points. The sums over the Fermi surface are at 300 K, without spin–orbit coupling. The plasma frequency is Drude's, unscreened. All electrons are taken to have one mean free path λ, which isn't calculated. Correlations that make electrons heavier are left out. The figures below failed a check, so they are only a guide, and aren't given as values.", "The plasma frequency is 0.43 eV in the ab plane and 0.28 along c, with a root mean square of 0.38. The root-mean-square velocity is 3.18 × 10⁵ m/s. On their own k-mesh, these sums have 0.013 states per eV and atom at the Fermi level.", "The resistivity times λ is 961 × 10⁻¹⁶ Ω m² in the ab plane and 1800 along c, with a harmonic mean of 1100. A product of over 999 isn't given as a value, since it is only rough, and the k-mesh's noise can make it far too low.", "With under 0.02 states per eV and atom at the Fermi level the sums are unsure, since the k-meshes may miss or misjudge such small pockets of carriers.", "The remaining notes are on the crystal's structure and ground state.", "Another structure of this formula, a measured one (COD 9011999) in space group Fd-3m, lies 100 meV per atom below the crystal.", "The ground state's bands, in r²SCAN, touch or overlap only slightly, and that functional can close a real gap."]}, "run_times": {"this_property": ["r²SCAN single point with band energies, 7 runs (4 atoms, 500 k-points): from 8 s (bands at 84 k-points) to 15 s (bands at 511 k-points) on 4 vCPUs (Intel Xeon), summing to 86 s.", "r²SCAN single point with band energies, 2 runs (4 atoms, 500 k-points): 11 s (bands at 1,269 k-points) and 22 s (bands at 3,534 k-points) on 16 vCPUs (Intel Xeon).", "BoltzTraP2, band interpolation and Boltzmann transport, 4 runs (4 atoms, 5 bands): from 4 s (84 irreducible k-points) to 14 s (1,269 irreducible k-points) on 4 vCPUs (AMD EPYC), summing to 26 s.", "BoltzTraP2, band interpolation and Boltzmann transport (4 atoms, 5 bands, 3,534 irreducible k-points): 67 s on 32 vCPUs (AMD EPYC).", "Together these used 52 vCPU-minutes."]}}